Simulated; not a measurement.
{"property": "capture of carriers at a defect's level", "host": "monoclinic HfO₂", "formula": "HfO2", "space_group": "P2_1/c", "defect": "Mg on a site of Hf next to W on a site of Hf", "symbol": "Mg_Hf–W_Hf", "level": "(+1/0)", "series": ["Capture at the levels of Mg_Hf–W_Hf in monoclinic HfO₂", "Capture at the (+1/0) level of Mg_Hf in monoclinic HfO₂, alone and with a neighbouring defect", "Capture at the (+1/0) level of W_Hf in monoclinic HfO₂, alone and with a neighbouring defect"], "method": "Every value is calculated by DFT, and not measured, in our plane-wave PAW DFT code. Each is under its method's name: the screened hybrid HSE06; DD-r²SCAN, which is r²SCAN with a share of 1/ε∞ = 0.22 of unscreened exact exchange; the middle-range hybrid HISS; or plain r²SCAN, whose gap is too narrow. The cell has 144 sites, on r²SCAN's lattice, with one mean-value k-point and smooth cutoffs centred on 510 eV (HSE06 and HISS) and 540 eV (DD-r²SCAN and r²SCAN). Each charge's start came from a search of many sites, shapes and spins in r²SCAN and HSE06, on an earlier build. HSE06 relaxed those starts. To find two states that a downhill path joins, one charge's structure is then given the other charge and relaxed. Each method relaxed both states at those spins, and followed each along the line through the minima, with closed shells kept unpolarised. Lower electronic states were searched for at both minima's structures, and not at the other points. The points take a looser SCF tolerance than the default, which moved a test's energy by under 0.2 meV. Where the carrier leaves its orbital on the defect, the difference of the two curves is extended as a straight line. Levels have Kumagai and Oba's correction (Phys. Rev. B 89, 195205), and count from that method's own band edges. The ions beyond the cell are added, as a second vibration that a point charge displaces, to the relaxation energies, Huang–Rhys factors, light, barriers and cross-sections. Cross-sections follow Alkauskas, Yan and Van de Walle (Phys. Rev. B 90, 075202), on each method's anharmonic curves. All take HSE06's electron–phonon coupling with the bands within 26 meV of the edge, uncorrected for the cell's charge, and a point charge's Sommerfeld factor at HSE06's harmonic mean mass. That analysis is by our own code. There is no spin–orbit coupling, dispersion term, vibrational entropy or narrowing of the gap by vibrations.", "lab_check": {"result": "This kind missed most of the marks that were set before it was compared with measurements. Only its levels passed. The figures are HSE06's, mostly for Si, Ge and GaN, and no gate oxide or silicon nitride was checked.", "levels": "Passed in HSE06 and DD-r²SCAN, and missed in the other two. 55 of 57 were found, and missed by 0.13 eV on average (10% of the gap), and by up to 0.67. DD-r²SCAN's missed by 0.13, HISS's by 0.18 and r²SCAN's by 0.28. Differences within a host missed by 0.14 eV, which is 90% of their mean size, though those over 0.2 eV had the right sign in 93% of pairs. The only three in oxides (Ga₂O₃ and ZnO) were all about 0.4 eV too shallow (34 to 71% of their depth). HSE06's gaps of GaN and AlN are 8% too narrow, and the other hybrids' 5 to 16% too wide. Oxides' gaps may be further off.", "relaxation_energies": "Missed. 20 were too large by 0.17 eV on average (53% of the measured mean), as an offset and not a factor, and the other hybrids' were larger still. In GaN about 0.07 eV of that comes from how the measured ones are defined. Changes within a host were good to 28%, and those over 0.1 eV had the right sign in 96% of pairs. Ten phonon energies were 37% too low, largely as they leave out the ions beyond the cell.", "light": "Missed. All 16 energies were too low, by 0.45 eV on average (17%; DD-r²SCAN's missed by 12% and HISS's by 11%) and by up to 1.3 in ZnO, though changes over 0.2 eV within a host all had the right sign. Ten widths in GaN were within 11% on average, but their order was unreliable.", "cross_sections": "Missed badly. 30 of 44 got a value. The 16 that release under three times their relaxation energy were off by a median factor of 10, and by up to 10⁵. The other 14 were off by a median factor of about 6,000, and by up to 10¹⁰ or more, nearly all too low, as were all 7 at attractive centres.", "barriers": "Missed. The cross-sections' own had a value for only 11, which missed by 0.02 eV on average, or as much as their size. Of the 16 classical barriers on the curves, 8 were under 0.1 eV, and the rest were 0.12 to 2.3 eV. So a high barrier or a small cross-section here doesn't show that the real capture is slow."}, "known_error": "A random sample, of 69 levels of 25 defects, was repeated in HSE06 in a cell about twice as large, at one k-point. In gaps over 2 eV the levels moved by 0.3% of the gap on average, the relaxation energies by 1.5% of their mean and the barriers by 5% of theirs. In narrower gaps those were 1.3%, 7% and 27%, the last mostly in a few cases. Cross-sections typically moved under twofold, but at worst by over 10⁵ (in Ge). By the later, fuller set of those repeats, about one in nine distances between the minima, and one in seven Huang–Rhys factors, moved by 10% or more. Searching 26 crossings in all coordinates changed their barriers by about 20% of their mean, and lowered 5 by over 0.1 eV. In a small cell, VASP's HSE06 repeated 172 sums of the two relaxation energies to 0.3% of their mean in the wider gaps, and to 0.5% in the narrower. In one more it ended in another electronic state, and was 55% higher. A barrier that rests on an extended curve is rough. Searching 61 defects again, with three times the random moves, found a lower state at 7 of their 183 stable charges (4%).", "definitions": "Q is the mass-weighted distance along the straight line from the higher charge's minimum (x = 0) to the lower's (x = 1). A charge's relaxation energy is its energy at the other's structure above its own minimum. Its phonon energy is from the cell's curvature along Q about that minimum, and its Huang–Rhys factor counts the phonons in its relaxation. A barrier on the curves is the least classical energy at which the two states meet, with the carrier at its band's edge. Tunnelling or a crossing off the line can make a real activation energy far lower, and a repulsive centre's field adds to it. Marcus's is (released − λ)²/4λ, for the mean relaxation energy λ, where the two are within twofold. A capture is inverted if it releases more than the final charge's relaxation energy. Light's energies are vertical ones, between the level and that band's edge. They're given where they lie in the gap and both charges keep the carrier on the defect, and don't show that it glows. A width is at half height, for a Gaussian. It takes one vibration along the line for all those in the cell, and so is narrower than they would give wherever soft and stiff ones both take part. A cross-section is for direct capture by many phonons alone, into one final structure, and is the coefficient over √(3kT/m), with the density-of-states mass. It leaves out capture through excited or hydrogen-like states, other vibrations, Auger capture and light, so a real one can be far larger. The carrier is taken to be in its band, though many oxides trap holes by themselves. A host's atom between the sites, with an empty site beside it, has sometimes just swung aside by about 1 Å, with its bonds whole. A small v is a vacancy.", "notes_with_values_in_HSE06_unless_they_name_another_method": ["In this host HSE06 traps a hole with no defect, about 0.11 eV from its band's edge. So a defect binds one only by as much as its level is deeper than that.", "Some of these results are doubtful; see the notes after them."], "band_gap_eV": {"HSE06": 5.72, "DD-r²SCAN": 6.58, "HISS": 6.58, "r²SCAN": 4.59}, "level_above_valence_band_eV": {"HSE06": 0.71, "DD-r²SCAN": 1.23, "HISS": 1.29, "r²SCAN": 0.04}, "distance_between_the_minima_u½Å": {"HSE06": 3.15, "DD-r²SCAN": 3.23, "HISS": 3.27, "r²SCAN": 2.58}, "longest_move_of_an_atom_Å": {"HSE06": 0.17, "DD-r²SCAN": 0.18, "HISS": 0.19, "r²SCAN": 0.14}, "part_of_each_relaxation_energy_from_ions_beyond_the_cell_eV": 0.28, "states": [{"charge": 1, "net_spin_μB": 1, "structure_in_HSE06": "One W lies on a 7-fold site of Hf, with 7 O at 1.79 to 2.23 Å. One Mg lies on a 7-fold site of Hf, with 7 O at 2.00 to 2.41 Å. Those two atoms are 3.46 Å apart.", "relaxation_is_a_rough_one_from_an_extended_curve_in": "HSE06, DD-r²SCAN and r²SCAN", "relaxation_energy_eV": {"HSE06": 1.12, "DD-r²SCAN": 1.34, "HISS": 1.48, "r²SCAN": 0.83}, "phonon_energy_meV": {"HSE06": 29, "DD-r²SCAN": 30, "HISS": 31, "r²SCAN": 23}, "Huang_Rhys_factor": {"HSE06": 32.0, "DD-r²SCAN": 39.0, "HISS": 43.0, "r²SCAN": 27.0}}, {"charge": 0, "net_spin_μB": 0, "structure_in_HSE06": "One W lies on a 7-fold site of Hf, with 7 O at 1.79 to 2.24 Å. One Mg lies on a 7-fold site of Hf, with 7 O at 2.01 to 2.37 Å. Those two atoms are 3.47 Å apart.", "relaxation_energy_eV": {"HSE06": 1.4, "DD-r²SCAN": 1.48, "HISS": 1.56, "r²SCAN": 1.06}, "phonon_energy_meV": {"HSE06": 33, "DD-r²SCAN": 33, "HISS": 34, "r²SCAN": 33}, "Huang_Rhys_factor": {"HSE06": 38.0, "DD-r²SCAN": 40.0, "HISS": 41.0, "r²SCAN": 27.0}}], "electron_capture": {"reaction": "Mg_Hf–W_Hf(+1) + e⁻ → Mg_Hf–W_Hf(0)", "centre": "attractive", "energy_released_eV": {"HSE06": 5.01, "DD-r²SCAN": 5.35, "HISS": 5.28, "r²SCAN": 4.54}, "barrier_on_the_curves_eV": {"HSE06": "over 2.5", "DD-r²SCAN": "over 2.5", "HISS": "over 2.5", "r²SCAN": "over 2.5"}, "Marcus's_barrier_eV": {"HSE06": "over 2.5", "DD-r²SCAN": "over 2.5", "HISS": 2.33, "r²SCAN": "over 2.5"}, "emitted_light_eV": {"HSE06": 3.6, "DD-r²SCAN": 3.87, "HISS": 3.73, "r²SCAN": 3.48}, "its_width_at_0_K_eV": {"HSE06": 0.56, "DD-r²SCAN": 0.57, "HISS": 0.58, "r²SCAN": 0.55}, "doubts_on_the_cross_section": "In HSE06 the capture releases over three times its relaxation energy, where one vibration gives far too little, and other routes usually take over. The coupling along the line is very weak, as it is where symmetry forbids it, so other vibrations, or a band just past the edge, may carry the capture. An attractive centre often captures much faster through its hydrogen-like states.", "direct_multiphonon_cross_section_at_300_K_cm²": {"HSE06": "under 1e-24", "DD-r²SCAN": "under 1e-24", "HISS": "under 1e-24", "r²SCAN": "under 1e-24"}, "in_HSE06": {"coupling_eV_per_u½Å": 0.0018, "coupling_taken_at": "Mg_Hf–W_Hf(+1)", "Sommerfeld_factor_at_300_K": 10.0}}, "hole_capture": {"reaction": "Mg_Hf–W_Hf(0) + h⁺ → Mg_Hf–W_Hf(+1)", "centre": "neutral", "energy_released_eV": {"HSE06": 0.71, "DD-r²SCAN": 1.23, "HISS": 1.29, "r²SCAN": 0.04}, "barrier_rests_on_an_extended_curve_in": "HSE06, DD-r²SCAN and r²SCAN", "barrier_on_the_curves_eV": {"HSE06": 0.05, "DD-r²SCAN": 0.0, "HISS": 0.01}, "Marcus's_barrier_eV": {"HSE06": 0.06, "DD-r²SCAN": 0.01, "HISS": 0.01, "r²SCAN": 0.22}, "absorbed_light_that_frees_the_carrier_eV": {"HSE06": 2.12, "DD-r²SCAN": 2.71, "HISS": 2.85, "r²SCAN": 1.1}, "doubts_on_the_cross_section": "A value over 1.4e-14 cm² passes what s-wave scattering allows at 300 K, so it only shows that the capture is very fast.", "direct_multiphonon_cross_section_at_300_K_cm²": {"HSE06": 1.8e-14, "DD-r²SCAN": 8.4e-14, "HISS": 7.1e-14, "r²SCAN": 3.4e-17}, "its_range_among_the_hybrids_in_decades": 0.7, "in_HSE06": {"coupling_eV_per_u½Å": 0.051, "coupling_taken_at": "Mg_Hf–W_Hf(+1)", "Sommerfeld_factor_at_300_K": 1.0, "coefficient_at_300_K_cm³_per_s": 1.2e-07, "cross_section_cm²": {"150 K": 1.8e-14, "450 K": 1.8e-14}, "its_activation_energy_near_300_K_eV": 0.0}}, "agreement_between_methods": {"the_level_lies": {"in the gap's lower half": "HSE06, DD-r²SCAN, HISS and r²SCAN"}, "the_lower_barrier_on_the_curves_is": {"the hole's": "HSE06, DD-r²SCAN, HISS and r²SCAN"}, "the_electron's_capture_is": {"inverted": "HSE06, DD-r²SCAN, HISS and r²SCAN"}, "the_hole's_capture_is": {"not inverted": "HSE06, DD-r²SCAN, HISS and r²SCAN"}, "range_of_λ_among_the_hybrids_as_percent_of_its_mean": 18}, "atoms_in_HSE06": {"orbital_that_takes_the_carrier": "By Löwdin's projections at x = 0.5 and one k-point, which can make like atoms differ, it has 68% on O10 (mostly p), 6% on O14 (mostly p) and 5% on O13 (mostly p), and 4% on the half of the atoms that is furthest from the defect.", "bonds_and_near_distances_that_change_most_Å_from_+1_to_0": ["Hf2–O10 2.171 → 1.991", "Hf1–O10 2.247 → 2.068", "O9–Mg1 2.136 → 2.295", "Hf2–O15 2.187 → 2.310", "Hf2–O16 2.095 → 2.212", "O10–Mg1 2.150 → 2.049"], "columns": "atom | place at x = 0, in Å from the defect's middle | move to x = 1, in Å | moments at x = 0 and 1, in μB | Bader charges likewise", "nearest_atoms": ["W1 | -0.19 1.14 1.29 | 0.00 0.00 -0.01 | 0.00 0.00 | 3.21 3.21", "Mg1 | 0.19 -1.14 -1.29 | 0.10 0.10 -0.09 | 0.01 0.00 | 1.77 1.77", "O1 | 0.94 -0.12 0.70 | -0.01 -0.01 0.01 | 0.01 0.00 | -1.15 -1.15", "O2 | 1.35 2.26 1.58 | 0.01 0.00 -0.02 | 0.00 0.00 | -1.26 -1.26", "O3 | -0.76 2.55 0.02 | 0.01 0.01 -0.01 | 0.00 0.00 | -1.31 -1.31", "O4 | -1.66 0.15 2.21 | 0.00 0.00 0.01 | 0.00 0.00 | -1.31 -1.32", "O5 | 1.97 -2.01 -0.96 | 0.00 -0.04 0.03 | 0.03 0.00 | -1.39 -1.39", "O6 | 0.48 0.59 3.13 | 0.00 0.01 0.00 | 0.00 0.00 | -1.29 -1.29", "O7 | -0.46 -2.45 -2.75 | 0.02 0.01 -0.01 | 0.00 0.00 | -1.44 -1.44", "O8 | -1.30 0.21 -0.22 | -0.01 0.02 0.02 | 0.00 0.00 | -1.36 -1.35", "O9 | -0.89 -2.54 -0.08 | 0.00 0.00 -0.01 | 0.00 0.00 | -1.43 -1.41", "O10 | 1.42 0.48 -1.98 | -0.03 0.07 -0.05 | 0.82 0.00 | -0.84 -1.39", "O11 | -1.24 2.69 2.50 | 0.00 0.00 0.00 | 0.00 0.00 | -1.37 -1.38", "O12 | -0.94 0.15 -2.99 | -0.05 -0.01 0.01 | 0.00 0.00 | -1.41 -1.42", "Hf1 | 0.62 1.21 -3.94 | 0.04 -0.05 0.08 | 0.01 0.00 | 2.77 2.76", "O13 | 1.92 3.05 -0.99 | 0.03 0.10 -0.02 | 0.04 0.00 | -1.34 -1.36", "O14 | 1.84 -0.29 -4.58 | 0.02 -0.01 -0.07 | 0.04 0.00 | -1.34 -1.36", "Hf2 | 3.22 1.68 -1.74 | -0.15 -0.07 -0.02 | 0.01 0.00 | 2.76 2.76", "O15 | 4.27 2.69 -0.11 | -0.01 -0.01 0.01 | 0.00 0.00 | -1.41 -1.41", "O16 | 4.71 2.77 -2.72 | -0.02 -0.02 -0.01 | 0.00 0.00 | -1.40 -1.41"]}, "curves_in_HSE06": {"columns": "x | Q in u½Å | the cell's energy in eV above its own minimum, of Mg_Hf–W_Hf(+1) | of Mg_Hf–W_Hf(0). Brackets mark a point that the curve leaves out, as one charge's electrons are changing their state there or before it, and a dash one that wasn't obtained.", "points": ["-1.60 | -5.06 | 2.605 | 6.655", "-1.18 | -3.73 | 1.402 | 4.810", "-0.78 | -2.45 | 0.601 | 3.287", "-0.38 | -1.20 | 0.144 | 2.058", "0.00 | 0.00 | 0.000 | 1.120", "0.25 | 0.79 | 0.061 | 0.647", "0.50 | 1.58 | 0.237 | 0.296", "0.75 | 2.37 | 0.495 | 0.076", "1.00 | 3.15 | (0.696) | 0.000", "1.34 | 4.23 | (0.885) | 0.154", "1.67 | 5.26 | (1.332) | 0.619", "1.98 | 6.26 | – | 1.421", "2.30 | 7.27 | – | 2.625"]}, "host_crystal": {"primitive_cell_Å": ["5.1136 0.0000 -0.0068", "0.0000 5.1816 0.0000", "-0.8647 0.0000 5.2237"], "supercell_matrix": [[-1, 2, -1], [1, 2, 1], [2, -1, -1]], "nearest_image_Å": 12.4, "means_over_directions_in_r²SCAN": {"optical_permittivity": 4.55, "static_permittivity": 17.6, "mean_longitudinal_optical_phonon_meV": 83}, "masses_of_one_band_and_valley_in_HSE06": {"electron": {"density_of_states": 1.6, "harmonic_mean": 1.3}, "hole": {"density_of_states": 3.1, "harmonic_mean": 2.7}}}, "notes_on_the_results": {"notes_with_values_in_HSE06_unless_they_name_another_method": ["Mg_Hf–W_Hf(+1) is never the lowest charge (a negative U), by at least 0.23 eV: +2 and 0 are equal at 0.89 eV from the valence band's edge.", "This Mg_Hf–W_Hf(0) lies 0.05 eV above the lowest that was found at that charge. The level between the two charges' lowest states is at 0.66 eV from the valence band's edge."]}, "run_times": ["HSE06 relaxation and search for lower electronic states in our DFT code, 3 runs (144 atoms): 29 to 44 s each on one H100.", "HSE06 in our DFT code: both charges' relaxations, the points of both curves, and the searches for lower electronic states (144 atoms): 249 s on one H100.", "HSE06 relaxation of the perfect supercell, and band edges in the primitive cell, in our DFT code (144 atoms): 19 s on one H200.", "HSE06 electron–phonon couplings with the band edges in our DFT code (144 atoms): 129 s on one H100.", "DD-r²SCAN in our DFT code: both charges' relaxations, the points of both curves, and the searches for lower electronic states (144 atoms): 315 s on one H100.", "DD-r²SCAN relaxation of the perfect supercell, and band edges in the primitive cell, in our DFT code (144 atoms): 17 s on one H200.", "HISS in our DFT code: both charges' relaxations, the points of both curves, and the searches for lower electronic states (144 atoms): 299 s on one H100.", "HISS relaxation of the perfect supercell, and band edges in the primitive cell, in our DFT code (144 atoms): 49 s on one H200.", "r²SCAN in our DFT code: both charges' relaxations, the points of both curves, and the searches for lower electronic states (144 atoms): 1,248 s on 32 vCPUs (Intel Xeon 6975P-C).", "r²SCAN relaxation of the perfect supercell, and band edges in the primitive cell, in our DFT code (144 atoms): 20 s on 32 vCPUs (AMD EPYC)."]}